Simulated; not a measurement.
{"formula": "YAl3N4", "space_group": "Cm", "property": "point defect", "of": {"defect": "Mg on Al's site", "site": ["Al", "2a", 0.7509, 0, 0.4139]}, "method": {"name": "HSE06 supercell at one k-point, with the atoms relaxed from where r²SCAN left them after a search in PBEsol, and corrected for its size, with r²SCAN's changes of energy in a larger supercell of 144 atoms", "program": "VASP 6.6.1, with our DFT code for the band gap and the permittivities, and pydefect 0.10.1 for the correction", "known_error": "Only two deep acceptors' levels were checked, which were 0.06 and 0.13 eV deeper than measured; those tests had no larger supercell and no relaxation in the hybrid."}, "notes": ["The remaining notes are on the crystal's structure and ground state.", "The gap in r²SCAN is typically 20 to 30% too narrow, by our tests."], "caution": "Some of these results are doubtful; see the notes after them.", "structure": {"cell": {"a": 11.845, "b": 3.27, "c": 5.734, "beta": 118.32}, "sites": [["Y", "2a", 0, 0, 0], ["Al", "2a", 0.236, 0, 0.8851], ["Al", "2a", 0.4981, 0, 0.4855], ["Al", "2a", 0.7509, 0, 0.4139], ["N", "2a", 0.0531, 0, 0.6809], ["N", "2a", 0.3038, 0, 0.2897], ["N", "2a", 0.5733, 0, 0.2668], ["N", "2a", 0.7878, 0, 0.784]], "relaxed_in": "r²SCAN", "starting_structure": "an ordered model of a disordered alloy, made by putting other elements into a structure from the Materials Project or the Crystallography Open Database and relaxing it with the learned potential PET-OMat"}, "values": {"host_band_gap_eV": 3.74, "stable_charges": [1, -1], "further_charges_may_be_stable": true, "transition_levels": [{"charges": "+1/-1", "above_valence_band_eV": 0.84, "below_conduction_band_eV": 2.9}]}, "ground_state": {"method": "r²SCAN", "program": "our DFT code", "energy_above_hull_meV_per_atom": 276, "magnetic_order": "none"}, "notes_on_the_results": {"notes": ["Charges from +3 to −1 were calculated, in a supercell of 72 atoms whose images lie 9.8 Å apart. There, at one mean-value k-point, away from Γ, VASP relaxed 66 defect structures with PBEsol, and then, with r²SCAN, the best at each charge that the defect held. A relaxation stops, often at its first step in the second functional, once it is predicted to gain under 4 meV more in the first or 8 meV in the second, and that gain is counted. One that runs out of steps may have up to 50 meV left. The size correction (after Kumagai and Oba) uses a static permittivity of 9.6 to 11.5 by axis. Each of three sites of Al had its own search through the charges. The numbers here are for the site Al3, on which the defect costs least in r²SCAN, to within 0.05 eV, at a charge of +1.", "VASP then relaxed the perfect cell and six of the defect's structures in HSE06, on the same lattice. The perfect cell's atoms moved by up to 0.01 Å, which gained 0.02 eV, and the defect's structures were given the same moves beforehand. The valence-band top is the perfect cell's highest level, moved by r²SCAN's step from its k-point to the true top. The gap of 3.74 eV is HSE06's by our DFT code on r²SCAN's structure, plus the 0.03 eV by which relaxing widened it at the cell's k-point.", "A charge of +3 or +2 isn't counted, since in r²SCAN the last carrier at +2 lies on the host, and is repelled by the defect.", "With r²SCAN, VASP also relaxed the states that are stable or nearly so in a larger supercell, of 144 atoms whose images lie 12.4 Å apart, and corrected them likewise. That changed their energies by +0.03 eV at +3, −0.06 eV at +2, −0.05 eV at +1, −0.02 eV at 0 and −0.02 eV at −1. HSE06 wasn't run in that cell, and its energies at those charges are given the same changes.", "As the Fermi level rises through the gap, the defect's charge seems to go from +3 to +2, then +1, then −1. (+3/+2) isn't settled, and came out 0.02 eV above the valence-band top and 3.72 eV below the conduction-band bottom. (+2/+1) isn't settled, and came out 0.31 eV above the valence-band top and 3.43 eV below the conduction-band bottom. (+1/−1) lies 0.84 eV above the valence-band top and 2.90 eV below the conduction-band bottom. It takes more than one electron at once (negative U), and there the charge 0 lies 0.13 eV higher.", "Counting from the valence-band top, the study from r²SCAN's energies, in HSE06's gap of 3.71 eV on r²SCAN's structure, has (+2/+1) at 0.42 eV; (+1/−1) at 0.91 eV. Not all of that study's levels are settled.", "At a charge of −1, it has 4 N at 2.04 to 2.16 Å, where Al had 4 N at 1.86 to 2.00 Å. At a charge of +1, it has 4 N at 2.03 to 2.14 Å, where Al had 4 N at 1.86 to 2.00 Å, and lies 0.5 Å off the site, and 2 N atoms have moved 0.6 to 0.7 Å off their sites. At a charge of +2, with one unpaired electron and 56% of the atoms' spin on one N, it has 4 N at 2.01 to 2.13 Å, where Al had 4 N at 1.86 to 2.00 Å, and lies 0.7 Å off the site, and one N atom has moved 0.9 Å off its site. At a charge of +3, with two unpaired electrons and 78% of the atoms' spin on two N, it has 5 N at 2.03 to 2.33 Å, where Al had 4 N at 1.86 to 2.00 Å, and lies 0.8 Å off the site, and one N atom has moved 1.4 Å off its site.", "The defect's own relaxation in HSE06 gained 0.04 eV at +3, 0.03 eV at +2, 0.01 eV at +1, 0.01 eV at 0 and 0.00 eV at −1.", "The following capture's numbers are only for information, and aren't settled, since one of its two states isn't counted as stable. At a charge of 0 the defect can capture an electron from the conduction-band bottom, which frees 3.03 eV. The atoms then move, by 2.2 amu^½ Å in mass-weighted distance, and give 0.88 eV to phonons, so the emission peaks at 2.15 eV. Of that relaxation, 0.19 eV is the correction for the cell's size, mostly for the ions' polarisation beyond it. The motion and its forces are only those within the cell. By the forces that set off that motion, the phonons' mean energy is 65 meV, and so the Huang–Rhys factor is 14. That makes the band 0.56 eV wide at half its height in the cold, and 0.61 eV at 300 K. The two states' parabolas cross 1.3 eV up, which is the classical barrier to capture without light. Any error in HSE06's gap passes into these energies. This capture is at the level (0/−1), 0.71 eV above the valence-band top and 3.03 eV below the conduction-band bottom. That isn't among the levels above, since the state at a charge of 0 misses being stable by 0.13 eV where it comes nearest. In that state, with one unpaired electron and 75% of the atoms' spin on two N, it has 4 N at 2.04 to 2.18 Å, where Al had 4 N at 1.86 to 2.00 Å.", "That near the valence-band top, and at so high a charge, (+3/+2) may not lie in the gap at all, given the error of the correction for the cell's size.", "The levels on the other sites are only for information, and are from r²SCAN's energies in the first supercell, counted from HSE06's valence-band top. On Al1 it costs 0.15 eV less in mid-gap, and has (+1/0) unsettled at 0.52 eV; (0/−1) at 0.78 eV. On Al2 it costs 0.21 eV more in mid-gap, and has (+1/0) unsettled at 0.15 eV; (0/−1) at 0.78 eV.", "Each charge's spin was chosen in PBEsol, at a k-point that splits degenerate levels, so a higher one may be the true one. This Mg has no valence electron left to give once the defect's charge is −1, so at +1 the further holes are on the host's atoms, some of which may have formed a new bond. Only the nearest neighbours are listed, so longer bonds may be left out. An element's sites are numbered in the order in which the structure lists them.", "HSE06 often makes so wide a gap too narrow, by a few tenths of an eV or, in the widest, by over 2 eV, so levels may lie further from one edge or both than is given, and one just inside the true gap may be missed."]}, "run_times": {"this_property": ["Our DFT code, r²SCAN single point (8 atoms, 96 k-points): 4 s on 4 vCPUs (AMD EPYC).", "Our DFT code, HSE06 single point with band energies (8 atoms, 108 k-points, bands at 3 k-points): 39 s on 16 vCPUs (AMD EPYC).", "Our DFT code, r²SCAN single point with band energies (8 atoms, 225 k-points, bands at 4 k-points): 8 s on 4 vCPUs (AMD EPYC).", "Our DFT code, r²SCAN DFPT Γ-point phonons, permittivity and Born charges with their ground state (8 atoms, 96 k-points, further k-points of its own for the field's response): 10 s on 16 vCPUs (AMD EPYC).", "pydefect, finite-size charge corrections, 95 runs: 2 to 5 s each on 4 vCPUs, summing to 3.5 min.", "Its runs, timed or not, include those on the perfect crystal, and the semilocal search for the defect's structures."]}}